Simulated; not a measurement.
{"conductor": "TiN (rock salt)", "boundary": "Σ3 (110) twist boundary", "disorientation_deg": 60.0, "series": ["The resistance of grain boundaries in TiN (rock salt): twist on (110)", "The resistance of the Σ3 (110) twist boundary in cubic conductors"], "method": "Landauer transmission at zero bias between two semi-infinite perfect crystals, from plane-wave PAW DFT in our DFT code, in r²SCAN, PBEsol and LAK (the meta-GGA of Lebeda, Aschebrock and Kümmel), all on one structure. The junction's potential comes from a slab of 200 atoms, with about 15 Å or more of each crystal, k-points that span 57 Å or more, Fermi–Dirac occupations at 300 K and no search for lower electronic states. Each crystal's potential comes from a bulk run of its own. The plane waves fade out smoothly around 510 eV in r²SCAN, 480 eV in PBEsol and 570 eV in LAK. The conductance per area, G, is averaged over the electrons' energies at 300 K, with the atoms at rest, and is summed over 514 inequivalent k-points in r²SCAN, which the program refined. With G₁ and G₂ the perfect crystals' ballistic conductances, the specific resistance is 1/G − (1/G₁ + 1/G₂)/2, a formula that takes the arriving electrons' directions to be randomised. 1 fΩ m² is 10⁻¹⁵ Ω m². In r²SCAN, PBEsol and LAK we left out the program's second self-consistent run, at 300 K and on refined k-points.", "structure_found_by": "The clean boundary is flat, ordered and at 0 K. 1,356 trials on interatomic potentials, ranked by the learned potential PET-MAD, proposed its forms, at the crystal's own composition. r²SCAN relaxed the best in a periodic bicrystal, whose boundaries are about 14 Å apart, and this is the lowest that ended soundly, or the simplest that ties with it. It was then set between two perfect crystals at r²SCAN's lattice, which were held at the offset of that bicrystal's grains, and r²SCAN relaxed the 21 Å between them again, in a slab with about 7 Å or more of each.", "tests": "On 15 ordered grain boundaries in 11 conductors, 25 Å of each crystal in the slab changed the resistance by at most 0.5%. Relaxing a region about 10 Å thicker around each of those boundaries changed its resistance by at most 2%. As a second code, SIESTA with TBtrans repeated 200 of our smaller ordered boundaries in PBEsol, on the same structures and by the same formula. Of those, 95 had a guest, and 183 were drawn at random. It gave no result on 2 more. Our DFT code's whole resistance differed from SIESTA's by a median 1.3%, and by at most 20%.", "lab_check": "We found no usable measurement of the resistance of a boundary or fault in such a compound. On elemental metals' clean boundaries this method missed its lab check, as in earlier studies, since real polycrystals resisted up to several times as much.", "doubts": ["Some of these results are doubtful; see the notes after them."], "results": {"r²SCAN": {"specific_resistance_fOhm_m2": 2.8, "conductance_per_fOhm_m2": 0.2785, "perfect_crystal's_ballistic_conductance_per_fOhm_m2": 1.26, "percent_of_channels_reflected": 77.9, "percent_that_must_reflect_for_want_of_a_channel_at_the_same_wavevector_of_this_cell": 9.0, "program's_estimate_of_the_k_sum's_error_in_the_conductance_percent": 0.7}, "PBEsol": {"specific_resistance_fOhm_m2": 2.77, "conductance_per_fOhm_m2": 0.2806, "perfect_crystal's_ballistic_conductance_per_fOhm_m2": 1.26, "percent_of_channels_reflected": 77.7, "percent_that_must_reflect_for_want_of_a_channel_at_the_same_wavevector_of_this_cell": 9.0, "program's_estimate_of_the_k_sum's_error_in_the_conductance_percent": 0.7}, "LAK": {"specific_resistance_fOhm_m2": 2.78, "conductance_per_fOhm_m2": 0.2799, "perfect_crystal's_ballistic_conductance_per_fOhm_m2": 1.26, "percent_of_channels_reflected": 77.8, "percent_that_must_reflect_for_want_of_a_channel_at_the_same_wavevector_of_this_cell": 9.0, "program's_estimate_of_the_k_sum's_error_in_the_conductance_percent": 0.7}}, "range_across_methods_as_percent_of_their_mean": 1.1, "resistivity_that_one_such_boundary_across_a_line_every_10_nm_would_add_uOhm_cm": {"r²SCAN": 28.0, "PBEsol": 27.7, "LAK": 27.8}, "copper_calculated_likewise": {"boundary": "Σ5 (210)[001] symmetric tilt boundary", "specific_resistance_fOhm_m2": {"r²SCAN": 0.142, "PBEsol": 0.14, "LAK": 0.146}, "this_boundary's_over_that": {"r²SCAN": 20, "PBEsol": 20, "LAK": 19}}, "the_boundary": {"about": "In r²SCAN, for the clean boundary in the periodic bicrystal. A bond joins unlike atoms within 2.64 Å. An atom is disturbed if its neighbours lie, as a root mean square, over a tenth of the shortest bond from their places in either grain.", "lattice_constants_A": [4.232, 4.232, 4.232], "energy_J_m2": 2.566, "excess_volume_A3_per_A2": 0.82, "repeat's_area_A2": 38.0, "the_boundary's_plane_is": "no mirror or glide plane", "disturbed_atoms_per_nm2": 63.2, "net_bonds_missing_per_nm2": 26.3, "shortest_distances_A": {"bicrystal": {"N–N": 2.81, "N–Ti": 1.95, "Ti–Ti": 2.82}, "bulk": {"N–N": 2.99, "N–Ti": 2.12, "Ti–Ti": 2.99}}}, "its_electrons": {"method": "r²SCAN", "percent_reflected_at_0.15_eV_below_the_Fermi_level_at_it_and_0.15_eV_above": [79, 78, 76], "least_and_most_Bader_charge_e": {"between_the_crystals": {"N": [-1.87, -1.61], "Ti": [1.56, 1.9]}, "in_the_lower_crystal": {"N": -1.83, "Ti": 1.83}}}, "structure": {"repeat_in_the_plane_A": [[5.1833, 0.0, 0.0], [0.0, 7.3304, 0.0]], "lower_crystal": {"fills_the_heights_below_A": 3.724, "vectors_A": [[-1.7278, -2.4434, 0.0], [3.4556, -2.4434, 0.0], [-0.8639, 2.4434, 1.4963]], "atoms_A": [["Ti", 1.728, 6.109, 4.472], ["N", 3.456, 4.887, 7.464]]}, "atoms_between_A": [["N", -0.001, -0.002, 4.462], ["N", 3.455, 4.888, 4.465], ["N", 1.729, 2.446, 4.463], ["Ti", 1.727, 6.109, 4.451], ["Ti", -0.001, 3.664, 4.456], ["Ti", 3.453, 1.219, 4.461], ["N", 4.32, 2.445, 5.96], ["N", 2.591, 0.001, 5.968], ["N", 0.862, 4.887, 5.962], ["Ti", 0.863, 1.215, 5.944], ["Ti", 4.323, 6.113, 5.964], ["Ti", 2.588, 3.67, 5.954], ["N", 3.451, 4.889, 7.451], ["Ti", 1.722, 6.113, 7.455], ["N", -0.002, 0.003, 7.469], ["Ti", -0.005, 3.658, 7.465], ["Ti", 3.469, 1.234, 7.459], ["N", 1.725, 2.44, 7.46], ["N", 4.319, 2.443, 8.928], ["N", 0.86, 4.899, 8.954], ["N", 2.596, 0.007, 8.963], ["Ti", 2.601, 3.681, 8.953], ["Ti", 0.872, 1.21, 8.968], ["Ti", 4.287, 6.094, 8.955], ["Ti", 5.146, 3.655, 10.415], ["N", 1.724, 2.442, 10.457], ["N", 3.45, 4.897, 10.455], ["N", 0.002, 7.315, 10.461], ["Ti", 3.492, 1.268, 10.459], ["Ti", 1.729, 6.101, 10.536], ["Ti", 2.531, 3.651, 11.842], ["Ti", 4.378, 6.164, 11.883], ["N", 2.606, 0.021, 11.922], ["N", 0.85, 4.876, 11.959], ["N", 4.323, 2.445, 11.981], ["Ti", 0.871, 1.232, 12.022], ["Ti", 0.067, 3.659, 13.315], ["N", 5.031, 0.037, 13.34], ["N", 1.75, 2.493, 13.422], ["Ti", 3.283, 0.998, 13.472], ["Ti", 0.691, 6.289, 14.744], ["N", 4.34, 4.794, 14.793], ["N", 2.439, 7.251, 14.877], ["Ti", 2.658, 3.628, 14.902], ["Ti", 3.461, 6.055, 16.193], ["N", 1.73, 4.842, 16.235], ["N", 3.44, 2.412, 16.257], ["N", 0.013, 7.267, 16.294], ["Ti", 1.784, 1.124, 16.332], ["Ti", 5.121, 3.637, 16.374], ["Ti", 4.318, 1.186, 17.68], ["N", 2.592, 7.302, 17.755], ["Ti", 0.898, 6.019, 17.757], ["N", 4.313, 4.845, 17.759], ["N", 0.856, 2.391, 17.76], ["Ti", 2.552, 3.633, 17.801], ["Ti", 3.46, 6.077, 19.248], ["N", 0.001, 7.28, 19.252], ["N", 3.449, 2.389, 19.262], ["Ti", 0.006, 3.606, 19.263], ["Ti", 1.692, 1.193, 19.261], ["N", 1.724, 4.844, 19.288], ["N", 2.586, 7.284, 20.747], ["Ti", 2.583, 3.628, 20.751], ["Ti", 4.309, 1.174, 20.761], ["N", 4.313, 4.847, 20.756], ["N", 0.856, 2.398, 20.765], ["Ti", 0.873, 6.053, 20.757], ["N", 5.178, 7.285, 22.248], ["N", 3.449, 2.399, 22.254], ["N", 1.724, 4.841, 22.256], ["Ti", 3.45, 6.071, 22.272], ["Ti", 1.726, 1.173, 22.252], ["Ti", 5.174, 3.616, 22.262], ["N", 2.584, 7.288, 23.754], ["N", 0.858, 2.398, 23.751], ["N", 4.315, 4.84, 23.753], ["Ti", 0.855, 6.067, 23.755], ["Ti", 4.313, 1.177, 23.765], ["Ti", 2.585, 3.622, 23.76]], "upper_crystal": {"fills_the_heights_above_A": 24.492, "vectors_A": [[1.7278, -2.4434, 0.0], [3.4556, 2.4434, 0.0], [-2.5917, 0.0, 1.4963]], "atoms_A": [["Ti", 6.041, 6.064, 20.752], ["N", 7.768, 7.286, 23.744]]}}, "notes_on_the_results": {"doubts": ["In the transmission's longer slab r²SCAN leaves a force of 0.23 eV/Å on a relaxed atom."]}, "run_times": ["r²SCAN relaxation between two leads, in our DFT code (140 atoms): 352 s on 32 vCPUs (Intel Xeon).", "r²SCAN transmission in our DFT code (200 atoms): 1,432 s on 32 vCPUs (AMD EPYC).", "PBEsol transmission in our DFT code (200 atoms): 1,958 s on 32 vCPUs (Intel Xeon).", "LAK transmission in our DFT code, in which at least one calculation stopped for want of memory (200 atoms): 1,224 s on 32 vCPUs (AMD EPYC 9755).", "LAK transmission in our DFT code (200 atoms): 139 s on one H100."]}